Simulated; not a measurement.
{"formula": "CuInSe2", "space_group": "P-4m2", "property": "surface energy and work function", "of": {"face": "(1 0 0)", "termination": "half a plane of InSe, with CuSe at 2.05 Å beneath it as cut"}, "method": {"name": "r²SCAN+rVV10 on a slab", "program": "dft", "known_error": "In our r²SCAN tests, work functions were 0.2 eV too low on average and up to 0.7 (37 faces of 16 crystals), and five elements' mean surface energies within 21% of measurement; compounds' are untested."}, "notes": ["The surface stress is rough: in our test on one face of a metal, it went from 0.8 to 1.9 N/m with the mesh and the thickness.", "The cut leaves half of one plane on each side, and a face that ends in a whole plane can have very different values.", "The cut breaks 4.2 Cu–Se (2.41 Å) and 4.2 In–Se (2.61 Å) bonds per nm², for the two new faces together.", "The slab is bare and stoichiometric. A learned potential (PET-OMat) chose its cut and starting positions, from which r²SCAN+rVV10 relaxed it. A reconstruction may have been missed, and no other thickness was tried.", "The remaining notes are on the crystal's structure and ground state.", "r²SCAN+rVV10 puts Cu's and Ag's filled d levels too high, so such a compound's gap is typically 0.6 to 1.1 eV too narrow, and can close."], "caution": "Some of these results are doubtful; see the notes after them.", "values": {"surface_energy_J_per_m2": 0.62, "work_function_eV": null, "tensile_surface_stress_averaged_over_directions_N_per_m": 0.7, "outer_atoms_move_out_from_slab_middle_A": {"In": -0.97, "Se": 0.43}}, "structure": {"cell": {"a": 4.104, "c": 5.751}, "sites": [["Cu", "1a", 0, 0, 0], ["In", "1c", 0.5, 0.5, 0.5], ["Se", "2g", 0, 0.5, 0.2197]], "relaxed_in": "r²SCAN+rVV10", "starting_structure": "a calculated one from the Alexandria database", "slab": {"atoms": 32, "thickness_A": 16.4, "surface_cell": {"a": 4.1, "b": 11.5, "gamma": 90.0}}}, "ground_state": {"method": "r²SCAN+rVV10", "program": "dft", "energy_above_hull_meV_per_atom": 0, "magnetic_order": "none"}, "notes_on_the_results": {"notes": ["The crystal has next to no gap, but the slab has one of 0.38 eV, and its Fermi level is taken at the middle of that. So its levels are unreliable, and aren't given as values.", "Relaxing moves In atoms by up to 1.4 Å, so the values are of a face that has rearranged, and may no longer end as it was cut.", "Another cut of this face gives 0.69 J/m², as the mean of its two sides.", "Another cut of this face gives 0.67 J/m²."]}, "run_times": {"this_property": ["The learned potential PET-OMat, first guess at the structure, which DFT may not use (4 atoms): 8 s on 4 vCPUs (AMD EPYC).", "The learned potential PET-OMat, screening and relaxations of candidate slabs, 3 runs (at most 112 atoms): from 26 s (1 face) to 2.4 min (12 faces) on 16 vCPUs, summing to 3.7 min.", "r²SCAN+rVV10 relaxation in a fixed cell, 5 runs (cell with vacuum): from 30 s (24 atoms, 49 k-points, 4 steps) to 2.0 min (40 atoms, 30 k-points, 5 steps) on 16 vCPUs (AMD EPYC), summing to 5.9 min.", "r²SCAN+rVV10 single point, 8 runs: from 14 s (8 atoms, 1,200 k-points) to 98 s (40 atoms, 56 k-points, cell with vacuum) on 16 vCPUs (AMD EPYC), summing to 5.7 min.", "r²SCAN+rVV10 single point (4 atoms, 2,240 k-points): 33 s on 4 vCPUs (AMD EPYC).", "r²SCAN+rVV10 single point with band energies, 3 runs (cell with vacuum): from 37 s (24 atoms, 100 k-points, bands at 17 k-points) to 99 s (32 atoms, 70 k-points, bands at 21 k-points) on 16 vCPUs (AMD EPYC), summing to 3.7 min.", "Together these used 5.1 vCPU-hours.", "These runs were for 5 cuts of its faces together."]}}